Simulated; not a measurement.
{"formula": "CaNiO3", "space_group": "I4/mcm", "property": "plasma frequency and Fermi velocity", "method": {"name": "r²SCAN+U (U = 2.4 eV on Ni)", "program": "The DFT code and BoltzTraP2 26.3.1", "known_error": "In our tests on 28 metals, its plasma frequencies missed the measured ones by 13% in the median and were mostly too high, most of all in the magnets Fe and FeSn, at 1.7 and 2.6 times the measured."}, "notes": ["BoltzTraP2 interpolated the bands from 452 irreducible k-points. The sums over the Fermi surface are at 300 K, without spin–orbit coupling. The plasma frequency is Drude's, unscreened. All electrons are taken to have one mean free path λ, which isn't calculated. Correlations that make electrons heavier are left out.", "These figures depend on the U, and this method can leave a real Mott insulator metallic.", "These are the figures of the magnetic order that is given, and can change much with that order.", "The remaining notes are on the crystal's structure and ground state.", "r²SCAN+U can choose the wrong magnetic order, or give one to a crystal that really has none."], "caution": "The crystal's structure or ground state is in some doubt; see the notes after the results.", "structure": {"cell": {"a": 5.089, "c": 8.03}, "sites": [["Ca", "4b", 0, 0.5, 0.25], ["Ni", "4c", 0, 0, 0], ["O", "4a", 0, 0, 0.25], ["O", "8h", 0.1721, 0.6721, 0]], "relaxed_in": "r²SCAN+U (U = 2.4 eV on Ni)", "starting_structure": "a calculated one from the Alexandria database"}, "values": {"plasma_frequency_eV": 2.98, "rms_fermi_velocity_1e5_m_per_s": 3.94, "resistivity_times_mean_free_path_1e-16_ohm_m2": 23.6, "lowest_plasma_frequency_eV": 2.84, "highest_plasma_frequency_eV": 3.25, "resistivity_times_mean_free_path_along_best_axis_1e-16_ohm_m2": 23.3, "resistivity_times_mean_free_path_along_worst_axis_1e-16_ohm_m2": 23.8, "spin_polarisation_of_current_percent": 100}, "ground_state": {"method": "r²SCAN+U", "program": "dft", "energy_above_hull_meV_per_atom": 113, "magnetic_order": "ferrimagnetic"}, "notes_on_the_results": {"notes": ["The plasma frequency is 2.84 eV in the ab plane and 3.25 along c, with a root mean square of 2.98.", "The resistivity times λ is 23.8 × 10⁻¹⁶ Ω m² in the ab plane and 23.3 along c, with a harmonic mean of 23.6.", "The mean plasma frequency is 2.98 eV for the spin of the positive moments and 0.00 eV for the spin of the negative moments, which add in squares. In these sums the two spins have 0.23 and 0.00 states per eV and atom. With one relaxation time, the current's spin polarisation is 100%, in favour of the spin of the positive moments.", "The remaining notes are on the crystal's structure and ground state.", "Another structure of this formula, one from our own calculations in space group P6_322, lies 102 meV per atom below the crystal.", "The crystal comes out as a metal with its U, which suits insulators: a U favours moments, and an order of charges or orbitals that would open a gap can be missed."]}, "run_times": {"this_property": ["r²SCAN+U single point with band energies, 5 runs (10 atoms, 800 k-points, spin-polarised): from 17 s (bands at 75 k-points) to 46 s (bands at 320 k-points) on 16 vCPUs (Intel Xeon), summing to 2.4 min.", "BoltzTraP2, band interpolation and Boltzmann transport, 3 runs (10 atoms, 8 bands): from 7 s (75 irreducible k-points) to 7 s (452 irreducible k-points) on 4 vCPUs (AMD EPYC), summing to 21 s.", "Together these used 39 vCPU-minutes."]}}